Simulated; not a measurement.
{"material": "amorphous AlN on 4H-SiC", "family": "amorphous insulators on GaN and silicon carbide", "design": {"channel": "4H-SiC", "host": "Al", "guest": null, "share": 0.2, "nitrogen": 1}, "what": "one cell of amorphous AlN", "formula": "Al71N71", "method": "Quenched from the melt with the learned potential PET-MAD, which also gave the vibrations, and relaxed with its cell in r²SCAN (our DFT code). The gap with vibrations is from one snapshot, so its difference from the gap at rest is noisy. A gap is at Γ. It passes over one filled level for every 20 anions, and up to as many empty ones that are spread over fewer than ten atoms. Our DFT code is version 0.2.0, and VASP is version 6.6.1, in our patched build r10. PET-MAD gives forces in two ways, as the gradient of its energy and by a quicker direct prediction, which needn't agree with it. This cell was quenched with the gradient, and the glasses in the method's own check against measurements with the direct forces. The optical permittivity is from r²SCAN in VASP.", "check_against_measurements": {"summary": "Barriers for holes were compared with 18 photoemission values from three groups, mostly of simple oxides on GaN. A change of insulator within one group's values was 0.63 eV off, against 1.03 eV for predicting no change, but among the metal oxides alone it was hardly better than predicting no change. Barriers for electrons failed the same check (1.6 eV off, no better than no change), and oxynitrides, the interface's own dipole and the other properties are unchecked.", "properties": {"barrier for holes": {"bar": "missed, with an error in a change of 0.63 eV, where 0.5 was allowed and predicting no change gives 1.03", "least_change_taken_as_resolved": "0.65 eV"}}, "failed": {"barrier for electrons": "an error in a change of 1.63 eV, against a bar of 0.50 and 1.60 for predicting no change"}}, "known_limit": "Against 12 measured cases on GaN and SiC, ten of this method's conduction edges were within about 0.8 eV, as often high as low. MgO's was about 3 eV too low, and that of an oxide of Al and Ti 1.5 eV too high. So a change in the barrier for electrons between insulators was no better than predicting none.", "caveats": ["By our own rule, a cell is partly crystallised if its cations' strongest Bragg peak is over half a perfect crystal's. Glassy ones have 0.15 to 0.4 of it, and some lie between.", "The hybrid's gaps of these glasses can miss those of real films by about 2 eV either way. Silica's is 9.9 eV against a measured 8.9 (Afanas'ev and Stesmans, 2000), and MgO's barriers on GaN are 2.3 eV for holes and 0.1 for electrons, against a measured 1.2 and 2.8 (Supardan and colleagues, 2019)."], "quench_ps": 14.1, "partly_crystallised": false, "density_g_cm3": 2.81, "optical_permittivity_zz": 4.272, "gap_ev": {"r2scan": 2.261, "hse06": 3.001, "dielectric_dependent_pbe0": 3.605, "dielectric_dependent_pbe0_with_vibrations": 3.473}, "cations": {"Al": {"anions_around": 3.803, "median_bond_angstrom": 1.884}}, "largest_force_left_ev_angstrom": 0.03, "structure_from_learned_potential": {"lattice_angstrom": [[11.977, 0.0, 0.0], [0.0, 11.977, 0.0], [0.0, 0.0, 11.977]], "sites_fractional": [["N", 0.5702, 0.8595, 0.5787], ["Al", 0.8539, 0.2141, 0.0455], ["N", 0.3282, 0.8809, 0.4827], ["N", 0.4252, 0.3923, 0.277], ["N", 0.0606, 0.478, 0.646], ["Al", 0.7146, 0.0671, 0.8949], ["N", 0.5224, 0.5322, 0.6921], ["Al", 0.531, 0.0405, 0.8003], ["N", 0.4714, 0.2895, 0.7619], ["N", 0.0581, 0.8042, 0.9075], ["N", 0.0322, 0.2743, 0.3651], ["Al", 0.6155, 0.1466, 0.3271], ["N", 0.8248, 0.3297, 0.6349], ["Al", 0.9545, 0.588, 0.2165], ["N", 0.617, 0.4193, 0.8956], ["N", 0.8975, 0.7293, 0.2022], ["Al", 0.9627, 0.43, 0.0152], ["N", 0.9727, 0.8746, 0.546], ["Al", 0.1856, 0.0237, 0.2995], ["N", 0.1851, 0.9064, 0.6979], ["N", 0.8748, 0.6068, 0.5167], ["Al", 0.7739, 0.7804, 0.2777], ["Al", 0.1941, 0.6387, 0.1984], ["N", 0.1374, 0.6916, 0.5058], ["N", 0.832, 0.3614, 0.9727], ["Al", 0.3046, 0.6463, 0.9655], ["Al", 0.8515, 0.7665, 0.5317], ["Al", 0.1772, 0.8466, 0.0015], ["Al", 0.785, 0.5589, 0.3993], ["Al", 0.6544, 0.8223, 0.7044], ["N", 0.5589, 0.8056, 0.0227], ["Al", 0.3142, 0.8515, 0.7858], ["Al", 0.0661, 0.6674, 0.9844], ["Al", 0.862, 0.6924, 0.7723], ["N", 0.9406, 0.9846, 0.798], ["N", 0.7169, 0.8973, 0.1963], ["N", 0.2208, 0.1985, 0.838], ["Al", 0.3893, 0.5035, 0.1824], ["Al", 0.434, 0.9508, 0.379], ["N", 0.9542, 0.9362, 0.0868], ["N", 0.1729, 0.5803, 0.9], ["Al", 0.2138, 0.7943, 0.4018], ["Al", 0.4354, 0.4065, 0.6671], ["Al", 0.6694, 0.8062, 0.9135], ["Al", 0.2272, 0.2152, 0.6809], ["Al", 0.4178, 0.0882, 0.1908], ["Al", 0.2744, 0.0658, 0.8849], ["N", 0.3373, 0.0417, 0.3019], ["N", 0.9845, 0.2796, 0.7937], ["N", 0.5428, 0.18, 0.1943], ["N", 0.0963, 0.3692, 0.0067], ["Al", 0.0154, 0.9537, 0.4166], ["Al", 0.83, 0.6768, 0.0535], ["Al", 0.5433, 0.6575, 0.0382], ["Al", 0.561, 0.5729, 0.5495], ["Al", 0.441, 0.6943, 0.314], ["Al", 0.8754, 0.938, 0.6583], ["N", 0.4478, 0.6013, 0.9252], ["Al", 0.709, 0.4447, 0.0209], ["N", 0.1144, 0.2644, 0.5936], ["N", 0.8022, 0.799, 0.6749], ["Al", 0.4742, 0.659, 0.7791], ["Al", 0.1875, 0.4074, 0.5909], ["Al", 0.9898, 0.3311, 0.6523], ["N", 0.2868, 0.3757, 0.7002], ["N", 0.492, 0.6758, 0.4673], ["N", 0.8965, 0.0299, 0.3272], ["Al", 0.8259, 0.993, 0.1589], ["N", 0.7732, 0.1857, 0.807], ["N", 0.5855, 0.0333, 0.4151], ["N", 0.2853, 0.6771, 0.3191], ["Al", 0.1044, 0.195, 0.4643], ["Al", 0.0914, 0.7987, 0.6206], ["Al", 0.058, 0.0555, 0.0628], ["Al", 0.2184, 0.4516, 0.9986], ["Al", 0.1026, 0.575, 0.7642], ["N", 0.478, 0.3322, 0.5292], ["N", 0.8714, 0.472, 0.2973], ["Al", 0.5964, 0.2685, 0.8449], ["Al", 0.2493, 0.9971, 0.5618], ["N", 0.1284, 0.7453, 0.11], ["Al", 0.6174, 0.0065, 0.5627], ["N", 0.8226, 0.7654, 0.9246], ["Al", 0.6441, 0.5658, 0.2024], ["Al", 0.5937, 0.1049, 0.0651], ["Al", 0.7466, 0.1714, 0.6529], ["Al", 0.0876, 0.9289, 0.8182], ["N", 0.5083, 0.8335, 0.305], ["N", 0.8044, 0.5361, 0.7593], ["N", 0.4957, 0.6112, 0.1836], ["N", 0.6949, 0.6506, 0.3178], ["Al", 0.926, 0.8774, 0.9433], ["Al", 0.3767, 0.383, 0.4176], ["Al", 0.3323, 0.3077, 0.835], ["Al", 0.0207, 0.8304, 0.1894], ["N", 0.9811, 0.1553, 0.9745], ["N", 0.2749, 0.5555, 0.0991], ["N", 0.1366, 0.0489, 0.4566], ["Al", 0.4271, 0.7889, 0.567], ["Al", 0.9769, 0.1658, 0.2677], ["Al", 0.6237, 0.3546, 0.4801], ["N", 0.3804, 0.7463, 0.7046], ["Al", 0.7825, 0.347, 0.2541], ["N", 0.6642, 0.411, 0.1671], ["Al", 0.8397, 0.3417, 0.8112], ["N", 0.0905, 0.5473, 0.2861], ["N", 0.7793, 0.038, 0.574], ["Al", 0.0854, 0.2553, 0.9113], ["Al", 0.4565, 0.1967, 0.6273], ["N", 0.1643, 0.9948, 0.9575], ["N", 0.3255, 0.1208, 0.6138], ["N", 0.6679, 0.2864, 0.3556], ["N", 0.2539, 0.4523, 0.464], ["N", 0.7526, 0.0866, 0.0462], ["Al", 0.8025, 0.488, 0.6113], ["N", 0.6939, 0.6007, 0.0541], ["Al", 0.016, 0.4133, 0.3227], ["N", 0.6824, 0.4908, 0.506], ["N", 0.4806, 0.9935, 0.0918], ["Al", 0.018, 0.6072, 0.5701], ["Al", 0.4696, 0.4529, 0.9251], ["N", 0.9538, 0.5767, 0.051], ["N", 0.0141, 0.6886, 0.7085], ["N", 0.5733, 0.1391, 0.917], ["Al", 0.1971, 0.5803, 0.4081], ["Al", 0.7799, 0.9866, 0.4192], ["Al", 0.4363, 0.8938, 0.9791], ["N", 0.6531, 0.9382, 0.8235], ["N", 0.869, 0.2427, 0.1911], ["N", 0.3955, 0.98, 0.8446], ["N", 0.1009, 0.1002, 0.1995], ["N", 0.5827, 0.1175, 0.6632], ["N", 0.3503, 0.3766, 0.9661], ["N", 0.7613, 0.8328, 0.4253], ["Al", 0.9275, 0.1366, 0.8318], ["N", 0.3124, 0.7996, 0.9457], ["Al", 0.5563, 0.3286, 0.2351], ["Al", 0.5707, 0.8786, 0.1656], ["Al", 0.6551, 0.5468, 0.7937], ["N", 0.6211, 0.7028, 0.8031], ["Al", 0.6095, 0.7843, 0.4255], ["N", 0.1089, 0.8754, 0.3154]]}, "structure_after_r2scan": {"lattice_angstrom": [[11.963, -0.139, -0.084], [-0.139, 12.122, 0.064], [-0.084, 0.064, 11.862]], "sites_fractional": [["N", 0.568, 0.8686, 0.5763], ["Al", 0.8561, 0.2112, 0.0471], ["N", 0.3223, 0.8801, 0.4834], ["N", 0.4248, 0.3902, 0.2762], ["N", 0.0603, 0.4795, 0.6448], ["Al", 0.718, 0.0659, 0.8972], ["N", 0.5174, 0.5336, 0.6939], ["Al", 0.5338, 0.0423, 0.7971], ["N", 0.4654, 0.2869, 0.762], ["N", 0.0585, 0.8014, 0.9086], ["N", 0.0348, 0.2737, 0.3648], ["Al", 0.6298, 0.1511, 0.3222], ["N", 0.824, 0.3333, 0.645], ["Al", 0.9541, 0.5858, 0.2185], ["N", 0.6105, 0.4231, 0.8966], ["N", 0.8988, 0.7249, 0.2031], ["Al", 0.9597, 0.4288, 0.0138], ["N", 0.9742, 0.874, 0.5446], ["Al", 0.1822, 0.0262, 0.2989], ["N", 0.1864, 0.9058, 0.6979], ["N", 0.8722, 0.6094, 0.5177], ["Al", 0.7734, 0.7726, 0.2776], ["Al", 0.195, 0.6367, 0.2], ["N", 0.136, 0.6911, 0.5059], ["N", 0.8289, 0.3567, 0.9684], ["Al", 0.3026, 0.6491, 0.9662], ["Al", 0.8508, 0.7667, 0.531], ["Al", 0.1787, 0.845, 0.0034], ["Al", 0.7835, 0.5567, 0.4004], ["Al", 0.6546, 0.8285, 0.7033], ["N", 0.557, 0.806, 0.0212], ["Al", 0.3143, 0.8516, 0.7853], ["Al", 0.0645, 0.6661, 0.986], ["Al", 0.8596, 0.6973, 0.7716], ["N", 0.9476, 0.979, 0.7989], ["N", 0.7216, 0.884, 0.1881], ["N", 0.2217, 0.1971, 0.8436], ["Al", 0.3884, 0.4996, 0.1787], ["Al", 0.4133, 0.9343, 0.3677], ["N", 0.9578, 0.932, 0.0869], ["N", 0.1701, 0.5821, 0.9005], ["Al", 0.2087, 0.7924, 0.4018], ["Al", 0.4314, 0.4062, 0.6671], ["Al", 0.6686, 0.8079, 0.9135], ["Al", 0.2255, 0.2178, 0.6839], ["Al", 0.4238, 0.085, 0.1896], ["Al", 0.2765, 0.0642, 0.8828], ["N", 0.3353, 0.038, 0.2951], ["N", 0.9908, 0.2732, 0.7945], ["N", 0.5459, 0.1811, 0.1929], ["N", 0.0934, 0.371, 0.0076], ["Al", 0.0133, 0.9539, 0.4136], ["Al", 0.8284, 0.6762, 0.0537], ["Al", 0.5421, 0.6595, 0.0377], ["Al", 0.5613, 0.5744, 0.5507], ["Al", 0.4437, 0.6915, 0.3139], ["Al", 0.8791, 0.9384, 0.6571], ["N", 0.4437, 0.6062, 0.9244], ["Al", 0.7092, 0.4452, 0.0179], ["N", 0.1123, 0.2664, 0.5947], ["N", 0.801, 0.8027, 0.6731], ["Al", 0.4711, 0.6613, 0.777], ["Al", 0.1863, 0.409, 0.5926], ["Al", 0.99, 0.3331, 0.6548], ["N", 0.2839, 0.3763, 0.7043], ["N", 0.4959, 0.6812, 0.4703], ["N", 0.8957, 0.0291, 0.322], ["Al", 0.8303, 0.9843, 0.1605], ["N", 0.7874, 0.1693, 0.806], ["N", 0.6226, 0.032, 0.4042], ["N", 0.2858, 0.6799, 0.3218], ["Al", 0.1036, 0.1944, 0.4666], ["Al", 0.0909, 0.7979, 0.6198], ["Al", 0.0604, 0.0521, 0.0638], ["Al", 0.2154, 0.4549, 0.9978], ["Al", 0.0988, 0.5764, 0.7642], ["N", 0.4739, 0.3332, 0.5296], ["N", 0.8725, 0.4714, 0.3027], ["Al", 0.5818, 0.2765, 0.8552], ["Al", 0.2466, 0.9984, 0.5634], ["N", 0.1296, 0.743, 0.1123], ["Al", 0.6227, 0.0123, 0.5575], ["N", 0.8212, 0.7661, 0.924], ["Al", 0.6431, 0.5626, 0.1993], ["Al", 0.5983, 0.1047, 0.0657], ["Al", 0.7497, 0.1675, 0.6549], ["Al", 0.0909, 0.9246, 0.8193], ["N", 0.5059, 0.8343, 0.3031], ["N", 0.7989, 0.5511, 0.7586], ["N", 0.4946, 0.6094, 0.1829], ["N", 0.6957, 0.6438, 0.3148], ["Al", 0.9285, 0.8746, 0.9428], ["Al", 0.3738, 0.3837, 0.4169], ["Al", 0.3299, 0.3089, 0.8394], ["Al", 0.0217, 0.8257, 0.1891], ["N", 0.9827, 0.1524, 0.9782], ["N", 0.273, 0.5567, 0.1], ["N", 0.1357, 0.0506, 0.4558], ["Al", 0.4258, 0.791, 0.5671], ["Al", 0.9772, 0.1677, 0.2657], ["Al", 0.6198, 0.3563, 0.482], ["N", 0.3763, 0.7475, 0.7037], ["Al", 0.7823, 0.3508, 0.2544], ["N", 0.6637, 0.4108, 0.1642], ["Al", 0.8431, 0.3188, 0.813], ["N", 0.0913, 0.5448, 0.2872], ["N", 0.7856, 0.0388, 0.5766], ["Al", 0.0874, 0.2538, 0.9167], ["Al", 0.4547, 0.1981, 0.6277], ["N", 0.1675, 0.992, 0.9592], ["N", 0.3209, 0.1237, 0.6159], ["N", 0.6668, 0.2921, 0.3574], ["N", 0.2566, 0.4557, 0.4665], ["N", 0.7552, 0.0837, 0.0514], ["Al", 0.801, 0.491, 0.618], ["N", 0.6909, 0.6, 0.0496], ["Al", 0.0151, 0.4105, 0.3217], ["N", 0.6798, 0.4908, 0.5103], ["N", 0.4854, 0.9931, 0.0911], ["Al", 0.0153, 0.6081, 0.5689], ["Al", 0.4662, 0.4618, 0.9244], ["N", 0.9502, 0.5739, 0.0512], ["N", 0.013, 0.6888, 0.7074], ["N", 0.5797, 0.1411, 0.9155], ["Al", 0.1973, 0.5812, 0.4106], ["Al", 0.7783, 0.9874, 0.4165], ["Al", 0.4381, 0.8947, 0.9774], ["N", 0.6528, 0.9406, 0.8243], ["N", 0.8708, 0.2513, 0.1916], ["N", 0.3972, 0.9809, 0.8428], ["N", 0.1012, 0.1054, 0.1992], ["N", 0.5837, 0.1209, 0.6569], ["N", 0.3495, 0.3821, 0.9691], ["N", 0.7611, 0.8315, 0.4233], ["Al", 0.9364, 0.1276, 0.8317], ["N", 0.312, 0.8009, 0.9459], ["Al", 0.5557, 0.3287, 0.2351], ["Al", 0.5742, 0.8772, 0.1635], ["Al", 0.6525, 0.5542, 0.7944], ["N", 0.6174, 0.7083, 0.7997], ["Al", 0.6072, 0.7979, 0.4304], ["N", 0.1079, 0.877, 0.315]]}, "run_times": ["r²SCAN and HSE06 on the channel's crystal in our DFT code (8 atoms): 8 s on 16 vCPUs (Intel Xeon).", "melt and quench of the insulator on the channel with PET-MAD, 10 runs (316 atoms): 1,041 to 3,436 s each on 16 vCPUs (AMD EPYC, Intel Xeon).", "r²SCAN relaxation of the stack in our DFT code, 10 runs (412 atoms): 149 to 624 s each on 16 vCPUs (AMD EPYC, Intel Xeon).", "melt, quench and vibrations of the glass with PET-MAD, on its energy's gradient, 6 runs (142 atoms): 4,654 to 4,740 s each on 4 vCPUs (AMD EPYC).", "r²SCAN relaxation of the glass in our DFT code, 6 runs (142 atoms): 60 to 143 s each on 16 vCPUs (AMD EPYC, Intel Xeon).", "levels of the glass in our DFT code, once with HSE06 and twice with dielectric-dependent PBE0, 6 runs (142 atoms): 159 to 272 s each on 16 vCPUs (AMD EPYC, Intel Xeon)."]}